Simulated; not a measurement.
{"formula": "RaPb2(CO3)2F2", "space_group": "R-3m", "property": "electric field gradients and quadrupole couplings", "method": {"name": "r²SCAN+rVV10", "program": "dft", "known_error": "In our tests on 74 crystals, 83 quadrupole couplings of various elements lay typically 10% from the measured ones, and within 25% four times in five, though small ones can be far off."}, "notes": ["The gradients are for atoms at rest. Vzz is the tensor's principal value of largest size. A coupling is the size of eQVzz/h, for the isotope's tabulated quadrupole moment Q (Stone, IAEA, INDC(NDS)-0833, 2021).", "Spin–orbit coupling is left out, which can move the gradients at and beside Pb. In our tests it moved some heavy elements' by next to nothing, and Bi's in Bi₂Se₃ by over half.", "We haven't compared a gradient at Ra and Pb with measurement, so the known error doesn't cover it.", "The remaining notes are on the crystal's structure and ground state.", "Nearly all the compounds of Ra from which the hull is built are copies of like elements' compounds, so a missing competing phase is likelier than usual.", "The gap in r²SCAN+rVV10 is typically 20 to 30% too narrow, by our tests.", "With spin–orbit coupling a gap in r²SCAN+rVV10 is usually too narrow, so it needn't be nearer the real one than the gap without."], "values": {"sites": {"Ra": {"Vzz_1e21_V_per_m2": -13.9, "asymmetry": 0.0}, "Pb": {"Vzz_1e21_V_per_m2": -16.4, "asymmetry": 0.0}, "C": {"Vzz_1e21_V_per_m2": 3.02, "asymmetry": 0.0}, "O": {"Vzz_1e21_V_per_m2": 10.8, "asymmetry": 0.71, "Vzz_axis": "at right angles to c (towards a neighbouring C)", "isotope": "17O", "quadrupole_coupling_size_MHz": 6.69, "highest_NQR_line_MHz": 1.86}, "F": {"Vzz_1e21_V_per_m2": 5.56, "asymmetry": 0.0}}}, "structure": {"cell": {"a": 5.18, "c": 23.477}, "sites": [["Ra", "3a", 0, 0, 0], ["Pb", "6c", 0, 0, 0.2139], ["C", "6c", 0, 0, 0.4326], ["O", "18h", 0.1434, 0.8566, 0.5667], ["F", "6c", 0, 0, 0.3089]], "relaxed_in": "r²SCAN+rVV10", "starting_structure": "a guess, made by putting other elements into another crystal's structure, with its cell estimated from like compounds, by learned potentials and a fit to DFT's volumes"}, "ground_state": {"method": "r²SCAN+rVV10", "program": "dft", "energy_above_hull_meV_per_atom": 0, "magnetic_order": "none"}, "notes_on_the_results": {"notes": ["By Löwdin's projections, O's p orbital along the axis of Vzz holds 1.43 electrons, and the two across it 1.71 each on average. These counts move charge from anions to cations, so they compare only between sites with like neighbours, and to about 0.03 electron. In our tests such counts followed large changes of a gradient, but not always those of about 10%."]}, "run_times": {"this_property": ["r²SCAN+rVV10 single point with electric field gradients (13 atoms, 196 k-points): 29 s on 4 vCPUs (Intel Xeon).", "r²SCAN+rVV10 single point (13 atoms, 196 k-points): 29 s on 4 vCPUs (Intel Xeon).", "Together these used 3.9 vCPU-minutes."]}}